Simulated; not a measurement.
{"series": "Substitutional In at the prismatic ⟨a⟩ edge dislocation in hcp elements", "what_changes": "the host", "about": "These values are gathered from the members' own records, and the series may have further members that aren't given here. A pair of members is compared in the methods that have both. The methods disagree on it if two put it in opposite orders, each by more than any stated margin, and it's otherwise too close to tell if one is within that margin. Signs are counted likewise. A percentage is null where the mean size is within the margin. Agreement between methods doesn't show that they're right.", "quantities": [{"quantity": "the binding energy at the best place found, in eV (positive for attraction)", "methods_and_checks": ["Plane-wave PAW DFT, on periodic arrays of dislocations 1 to 4 nm apart. PBEsol relaxed the structures, or RPBE those of Fe, Co and Ni, and the other methods are single points. This kind of calculation narrowly missed its check against measurements. r²SCAN gave 9 of 13 bindings within a factor of 1.5 (median error 18%), while H in Al, N in Fe, O in Ta and Ag in Al were 36 to 70% too weak. Differences between like cases had 13 of 16 signs right, but a median error of 53%, where 50% was allowed. That covers only the hosts Al, Fe, Ni, Cu, Ag, Ta and W."], "members": [{"member": "Ti"}, {"member": "Co", "note": "Its record lists doubts."}, {"member": "Zr", "PBEsol": 0.18, "r²SCAN": 0.3}, {"member": "Ru", "RPBE": 2.0}]}]}